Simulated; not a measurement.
{"material": "amorphous SiO₂/largely crystalline HfO₂ with an oxide layer of 50% Ce and 50% Y", "family": "dipole layers between amorphous silica and largely crystalline hafnia", "design": {"dopant": "Y", "codopant": "Ce", "share": 50}, "added_cations_1e14_per_cm2": {"Ce": 3.63, "Y": 3.63}, "method": "Learned potentials made this structure. NEP89 quenched the two films, and PET-MAD relaxed them, and then, with every mass set to 25 u, melted the middle of the stack at 5000 K, held it at 3200 K for 4.5 ps, cooled it to 1400 K in 9 ps and then to 100 K, and relaxed it. r²SCAN at 500 eV (PAW, Γ point, dipole correction) then relaxed it for up to 12 steps, towards 0.12 eV/Å. Atoms tagged 0 stayed where the potentials put them, and those tagged 2 moved as one body. The undoped stacks' and crystalline oxides' values were calculated beforehand in the DFT code, with the same PAW files. A threshold shift is the vacuum step of a blank, which is the same stack with a layer of HfO₂, less this stack's.", "check_against_measurements": "This method missed its check: for six elements, differences between mean shifts were 0.32 V off, where 0.25 was allowed and predicting no change gives 0.44. That supports a large change's direction, and not its size. The other quantities are unchecked. No measured shift was compared for Ce. Measured with Y alone, in other stacks: −0.14 V for 0.1 nm of its oxide, and −0.22 V for 0.7 nm (Zheng et al., IEEE Transactions on Electron Devices, 2022).", "limits": "There is no silicon channel, gate metal or fixed charge, and the layer was put at the interface by hand. The potentials have no explicit long-range electrostatics. PET-MAD's energies favour large dipoles more than r²SCAN's do, so it probably exaggerates differences between layers. The slab's free faces can set its gap. The melt's height is fixed by an assumed volume for each oxide, which the added thickness mostly repeats.", "note": "This is one small glass. Its step scatters from glass to glass by 0.6 to 1.2 V, depending on the layer, so only the mean of many is a prediction. A state's shares are as the DFT code divides it among the atoms, and another division would give other shares.", "zero_of_the_shifts": "The blank only adds HfO₂ to HfO₂, which should shift nothing, yet its vacuum step lies 0.26 ± 0.05 V from that of the stack with no layer, for an unknown cause. So the zero of these shifts is unsure by about that much, and those from the blank were mostly more negative than the measured ones.", "threshold_shift_of_all_cells_V": {"mean": -0.413, "standard_error": 0.062, "cells": 125, "mean_from_the_stack_with_no_layer": -0.145}, "r2SCAN": {"vacuum_step_hafnia_less_silica_eV": -0.729, "slab_gap_eV": 0.642, "highest_filled_state_shares": {"O": 0.96, "Si": 0.0, "Hf": 0.04, "Ce": 0.0, "Y": 0.0}, "lowest_empty_state_shares": {"O": 0.05, "Si": 0.0, "Hf": 0.0, "Ce": 0.95, "Y": 0.0}, "threshold_shift_V": -0.187, "largest_force_left_eV_per_angstrom": 0.099, "dopants": {"Ce": {"effective_coordination_number": 4.93, "oxygen_bond_angstrom": 2.249, "share_of_its_oxygens_on_Si": 0.25, "share_of_its_oxygens_on_Hf": 0.7}, "Y": {"effective_coordination_number": 5.47, "oxygen_bond_angstrom": 2.287, "share_of_its_oxygens_on_Si": 0.5, "share_of_its_oxygens_on_Hf": 0.5}}, "Si_O_Si_bridges": 42, "oxygens_on_one_Si": 12, "O_O_bonds": 0}, "structure_from_the_learned_potentials": {"cell_angstrom": [10.5, 10.5, 30.0], "elements": "O O O O O O O O O O Si O O Si O Si O Si Si Si O O Si O Si Si O O O O O O O O O Si Si Si Si O O O O Si Si Si Si O O O O O O Si O Si Si Si O Si Si O O O Si O O O O O O O O O Hf O O Hf O O O O Hf Hf O Hf Hf O O O O O O O Hf Hf Hf O O O Hf O O O O Hf O O O O O Hf Hf O O O O Hf O O O Hf Hf O O Hf Hf O O O Hf O Hf O O Hf Hf O Hf O Hf O O O Ce Ce O O Y Y O O Ce O O Y O O O O O Y O Ce O O", "tags": "1111110101100110011011001100011111101000000011001010110101000101010000002122121222221111211211111221122111122212122222112121221122222111112122111111111111111111111111", "positions_angstrom": [[10.138, 5.119, 11.254], [1.907, 6.06, 12.484], [9.589, 10.229, 11.154], [1.382, 0.468, 10.123], [8.257, 8.058, 17.868], [0.836, 3.842, 13.312], [4.453, 9.65, 7.035], [2.089, 1.495, 14.153], [8.537, 1.467, 6.586], [8.414, 7.056, 10.919], [3.483, 6.517, 12.389], [7.376, 3.233, 5.273], [0.946, 4.693, 7.275], [3.645, 4.756, 14.809], [5.748, 0.122, 10.842], [6.876, 3.673, 9.196], [5.668, 2.308, 6.798], [6.585, 0.124, 12.232], [1.207, 2.053, 10.495], [7.638, 4.477, 6.314], [7.626, 4.628, 10.274], [6.975, 2.116, 9.63], [7.037, 1.801, 6.058], [3.736, 7.984, 9.094], [2.061, 2.772, 13.201], [10.436, 10.281, 9.785], [4.227, 7.091, 6.687], [0.634, 2.072, 6.866], [2.06, 8.692, 7.168], [7.134, 8.686, 15.162], [3.556, 8.053, 12.851], [4.042, 6.107, 10.923], [7.715, 1.295, 12.134], [10.187, 2.234, 11.105], [10.192, 6.228, 13.689], [10.15, 5.696, 7.298], [7.209, 7.654, 11.853], [1.544, 3.213, 7.604], [5.978, 0.838, 9.445], [6.539, 0.26, 5.681], [0.088, 8.867, 9.0], [5.784, 6.479, 8.663], [7.687, 3.846, 7.812], [4.573, 2.698, 7.924], [1.799, 1.577, 17.319], [4.864, 7.084, 9.876], [0.469, 8.68, 7.418], [9.09, 5.178, 6.173], [5.904, 7.781, 10.876], [5.279, 3.87, 8.838], [5.538, 0.257, 13.449], [10.352, 9.984, 6.642], [2.282, 2.467, 11.629], [9.329, 1.136, 11.998], [9.738, 0.863, 8.773], [0.438, 5.274, 12.648], [5.798, 6.813, 7.056], [8.923, 5.645, 10.298], [4.536, 1.378, 8.88], [9.944, 0.983, 7.172], [3.575, 8.362, 7.504], [7.022, 6.837, 13.228], [6.461, 5.6, 6.227], [2.29, 5.249, 15.544], [6.073, 9.755, 6.898], [4.228, 5.868, 13.75], [9.519, 5.755, 8.792], [6.605, 8.215, 6.746], [3.15, 3.108, 7.263], [6.627, 10.364, 8.313], [1.504, 2.949, 9.192], [10.481, 7.232, 6.901], [4.664, 1.291, 22.91], [10.024, 5.418, 21.051], [1.162, 8.012, 24.299], [1.16, 9.266, 22.716], [5.736, 7.718, 20.018], [6.411, 5.428, 23.199], [0.6, 2.431, 16.658], [1.164, 6.541, 22.912], [6.41, 4.053, 24.669], [8.158, 9.268, 22.716], [9.912, 5.43, 23.199], [4.664, 2.761, 24.301], [7.725, 5.168, 18.689], [1.126, 6.581, 20.444], [0.419, 0.433, 14.942], [9.865, 3.083, 19.629], [8.161, 6.544, 22.909], [7.361, 0.739, 18.526], [4.012, 2.798, 19.826], [1.165, 4.015, 22.719], [5.848, 2.976, 18.074], [6.046, 0.144, 21.038], [10.272, 8.245, 18.0], [1.154, 9.975, 20.12], [3.573, 9.377, 17.266], [2.914, 1.613, 24.727], [2.911, 4.054, 24.678], [1.895, 0.137, 16.537], [8.238, 4.373, 20.44], [9.907, 1.615, 24.726], [2.914, 6.865, 24.727], [6.422, 5.284, 21.088], [10.062, 10.246, 18.658], [4.019, 3.806, 18.004], [2.885, 0.022, 21.071], [6.411, 9.305, 24.675], [8.162, 1.296, 22.901], [4.662, 6.543, 22.908], [3.148, 7.648, 20.627], [9.909, 0.178, 23.2], [4.615, 6.098, 20.543], [6.41, 6.862, 24.726], [9.912, 6.864, 24.725], [4.668, 9.268, 22.714], [4.659, 4.016, 22.718], [2.911, 0.179, 23.199], [4.745, 5.622, 18.628], [1.924, 8.926, 18.473], [1.161, 1.291, 22.916], [4.548, 9.295, 20.595], [4.663, 8.012, 24.299], [10.127, 0.529, 21.082], [2.912, 9.306, 24.668], [8.162, 2.762, 24.295], [5.731, 1.569, 19.611], [7.434, 2.503, 20.366], [8.162, 4.02, 22.713], [6.416, 1.612, 24.724], [8.161, 8.013, 24.3], [9.91, 4.056, 24.671], [6.414, 0.176, 23.199], [2.732, 5.206, 21.023], [0.111, 8.249, 20.264], [6.581, 6.965, 18.119], [9.042, 1.272, 19.609], [3.272, 8.16, 15.673], [1.162, 2.764, 24.304], [9.068, 4.736, 15.969], [2.913, 5.426, 23.204], [9.907, 9.306, 24.672], [2.038, 4.084, 18.579], [10.492, 7.386, 16.19], [1.788, 3.062, 20.446], [5.145, 8.405, 14.505], [0.734, 9.31, 14.05], [9.879, 1.235, 13.481], [4.637, 1.717, 14.965], [0.558, 4.739, 16.916], [4.527, 10.432, 18.887], [4.713, 4.159, 15.878], [7.338, 10.33, 16.535], [7.368, 9.2, 12.348], [3.451, 3.494, 13.755], [1.508, 7.492, 14.536], [4.844, 10.347, 15.95], [1.652, 1.334, 18.959], [9.305, 10.333, 16.06], [0.544, 6.35, 18.569], [3.273, 2.209, 16.94], [8.496, 6.832, 15.046], [5.304, 8.259, 17.357], [7.223, 3.923, 16.586], [6.745, 6.08, 16.282], [6.756, 2.002, 15.646]]}, "structure_after_r2SCAN": {"cell_angstrom": [10.5, 10.5, 30.0], "elements": "O O O O O O O O O O Si O O Si O Si O Si Si Si O O Si O Si Si O O O O O O O O O Si Si Si Si O O O O Si Si Si Si O O O O O O Si O Si Si Si O Si Si O O O Si O O O O O O O O O Hf O O Hf O O O O Hf Hf O Hf Hf O O O O O O O Hf Hf Hf O O O Hf O O O O Hf O O O O O Hf Hf O O O O Hf O O O Hf Hf O O Hf Hf O O O Hf O Hf O O Hf Hf O Hf O Hf O O O Ce Ce O O Y Y O O Ce O O Y O O O O O Y O Ce O O", "tags": "1111110101100110011011001100011111101000000011001010110101000101010000002122121222221111211211111221122111122212122222112121221122222111112122111111111111111111111111", "positions_angstrom": [[10.137, 5.064, 11.238], [1.916, 5.985, 12.433], [9.607, 10.222, 11.155], [1.389, 0.458, 10.102], [8.329, 7.86, 17.764], [0.851, 3.79, 13.306], [4.453, 9.65, 7.035], [2.14, 1.442, 14.123], [8.537, 1.467, 6.586], [8.433, 7.041, 10.895], [3.483, 6.452, 12.341], [7.376, 3.233, 5.273], [0.946, 4.693, 7.275], [3.687, 4.695, 14.761], [5.765, 0.101, 10.834], [6.876, 3.673, 9.196], [5.668, 2.308, 6.798], [6.616, 0.078, 12.212], [1.208, 2.037, 10.476], [7.638, 4.477, 6.314], [7.623, 4.623, 10.277], [6.972, 2.116, 9.639], [7.037, 1.801, 6.058], [3.736, 7.984, 9.094], [2.079, 2.726, 13.177], [10.44, 10.278, 9.778], [4.227, 7.091, 6.687], [0.634, 2.072, 6.866], [2.06, 8.692, 7.168], [7.138, 8.586, 15.148], [3.548, 7.991, 12.789], [4.05, 6.058, 10.877], [7.731, 1.261, 12.148], [10.19, 2.225, 11.08], [10.21, 6.185, 13.656], [10.15, 5.696, 7.298], [7.228, 7.617, 11.828], [1.544, 3.213, 7.604], [5.978, 0.838, 9.445], [6.539, 0.26, 5.681], [0.088, 8.867, 9.0], [5.784, 6.479, 8.663], [7.687, 3.846, 7.812], [4.573, 2.698, 7.924], [1.851, 1.439, 17.264], [4.861, 7.075, 9.868], [0.469, 8.68, 7.418], [9.09, 5.178, 6.173], [5.898, 7.756, 10.887], [5.279, 3.87, 8.838], [5.565, 0.16, 13.432], [10.352, 9.984, 6.642], [2.292, 2.436, 11.606], [9.349, 1.129, 11.988], [9.738, 0.863, 8.773], [0.445, 5.216, 12.625], [5.798, 6.813, 7.056], [8.93, 5.622, 10.291], [4.536, 1.378, 8.88], [9.944, 0.983, 7.172], [3.575, 8.362, 7.504], [7.032, 6.796, 13.197], [6.461, 5.6, 6.227], [2.334, 5.178, 15.493], [6.073, 9.755, 6.898], [4.25, 5.817, 13.698], [9.519, 5.755, 8.792], [6.605, 8.215, 6.746], [3.15, 3.108, 7.263], [6.627, 10.364, 8.313], [1.504, 2.949, 9.192], [10.481, 7.232, 6.901], [4.782, 1.12, 22.82], [10.146, 5.234, 20.952], [1.28, 7.841, 24.21], [1.277, 9.095, 22.626], [5.84, 7.555, 19.942], [6.528, 5.256, 23.109], [0.66, 2.306, 16.599], [1.282, 6.37, 22.822], [6.528, 3.882, 24.579], [8.276, 9.097, 22.627], [10.029, 5.258, 23.109], [4.781, 2.589, 24.211], [7.788, 4.992, 18.603], [1.238, 6.42, 20.365], [0.434, 0.399, 14.914], [9.982, 2.902, 19.558], [8.279, 6.372, 22.819], [7.449, 0.595, 18.457], [4.067, 2.645, 19.752], [1.282, 3.844, 22.63], [5.888, 2.79, 17.969], [6.16, -0.011, 20.943], [10.322, 8.085, 17.971], [1.253, 9.796, 20.079], [3.628, 9.234, 17.212], [3.031, 1.442, 24.637], [3.029, 3.883, 24.588], [1.932, 0.007, 16.476], [8.327, 4.224, 20.373], [10.024, 1.443, 24.637], [3.031, 6.693, 24.637], [6.539, 5.131, 20.999], [10.14, 10.073, 18.595], [4.083, 3.668, 17.944], [3.0, -0.151, 20.985], [6.529, 9.133, 24.585], [8.28, 1.125, 22.811], [4.779, 6.372, 22.818], [3.254, 7.486, 20.544], [10.027, 0.007, 23.11], [4.72, 5.942, 20.486], [6.528, 6.691, 24.636], [10.029, 6.693, 24.635], [4.785, 9.096, 22.624], [4.776, 3.844, 22.628], [3.029, 0.007, 23.109], [4.855, 5.45, 18.57], [2.009, 8.774, 18.418], [1.278, 1.12, 22.826], [4.662, 9.145, 20.515], [4.781, 7.841, 24.209], [10.235, 0.374, 21.003], [3.03, 9.134, 24.578], [8.279, 2.591, 24.206], [5.817, 1.422, 19.533], [7.526, 2.368, 20.267], [8.279, 3.849, 22.624], [6.534, 1.44, 24.634], [8.278, 7.842, 24.21], [10.028, 3.885, 24.581], [6.532, 0.004, 23.109], [2.84, 5.031, 20.93], [0.211, 8.077, 20.215], [6.633, 6.832, 18.051], [9.129, 1.098, 19.54], [3.324, 8.064, 15.58], [1.279, 2.593, 24.214], [9.126, 4.636, 15.901], [3.03, 5.255, 23.114], [10.024, 9.134, 24.582], [2.104, 3.947, 18.512], [10.559, 7.295, 16.136], [1.843, 2.924, 20.369], [5.172, 8.344, 14.413], [0.712, 9.272, 14.015], [9.927, 1.255, 13.458], [4.605, 1.63, 14.913], [0.614, 4.637, 16.836], [4.639, 10.286, 18.795], [4.739, 4.066, 15.828], [7.307, 10.333, 16.407], [7.404, 9.161, 12.319], [3.481, 3.446, 13.698], [1.522, 7.46, 14.464], [4.866, 10.236, 15.879], [1.718, 1.187, 18.899], [9.289, 10.381, 15.988], [0.621, 6.198, 18.492], [3.318, 2.076, 16.877], [8.536, 6.766, 15.051], [5.319, 8.089, 17.284], [7.285, 3.824, 16.532], [6.784, 5.93, 16.216], [6.748, 1.9, 15.554]]}, "run_times": ["melt and quench of 2 cells with the learned potential PET-MAD, 64 runs (166 atoms): 2,122 to 6,489 s each on 4 vCPUs (AMD EPYC, Intel Xeon).", "r²SCAN relaxation, 128 runs (166 atoms): 437 to 18,633 s each on 16 vCPUs (AMD EPYC, Intel Xeon).", "HSE06 single point, 4 runs (166 atoms): 492 to 839 s each on 16 vCPUs (AMD EPYC)."]}